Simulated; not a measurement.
{"formula": "Y3CrAl3Ge2", "space_group": "P-62m", "property": "altermagnetism and spin splitting", "method": {"name": "r²SCAN", "program": "dft", "known_error": "Its classing of a given order agreed with a second analysis for all 137 antiferromagnets in our tests, so it is as sure as the calculated order and structure."}, "notes": ["In the calculated order, spins are opposed in half of the Cr–Cr pairs at 4.27 Å. The real crystal's pattern can be another.", "The remaining notes are on the crystal's structure and ground state.", "A non-collinear magnetic order, of which none was calculated, may be lower.", "r²SCAN can give a metal moments that are too large, or that the real one lacks, and can choose the wrong order."], "caution": "The crystal's structure or ground state is in some doubt; see the notes after the results.", "values": {"is_altermagnet": false, "largest_spin_moment_within_a_sphere_μB": 3.03}, "structure": {"cell": {"a": 6.982, "c": 4.267}, "sites": [["Y", "3f", 0.4133, 0, 0], ["Cr", "1a", 0, 0, 0], ["Al", "3g", 0.764, 0, 0.5], ["Ge", "2d", "1/3", "2/3", 0.5]], "relaxed_in": "r²SCAN", "starting_structure": "a calculated one from the Alexandria database"}, "ground_state": {"method": "r²SCAN", "program": "dft", "energy_above_hull_meV_per_atom": 0, "magnetic_order": "antiferromagnetic"}, "notes_on_the_results": {"notes": ["It isn't an altermagnet, since a translation takes one spin's atoms to the other's, which makes the two spins' bands the same at every k-point. None of the orders that were searched is one.", "The remaining notes are on the crystal's structure and ground state.", "In its magnetic order, a distortion shifts atoms by up to 0.04 Å, which is averaged out in the structure that is given."]}}